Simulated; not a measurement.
{"formula": "Cs2NaCoF6", "space_group": "C2/m", "property": "effective masses", "method": {"name": "r²SCAN+U without spin–orbit coupling or phonons, as the bare bands' conductivity masses, averaged over each edge's carriers at 300 K", "program": "The DFT code and BoltzTraP2 26.3.1", "known_error": "Our tests don't cover masses that fail their checks, or that are from a gap under 0.1 eV."}, "notes": ["Values are capped at 50 mₑ. A heavier mass is only rough, and the interpolation's noise can make it far too light.", "These masses can depend strongly on the U, and with the same U two codes differed by a quarter in one of our tests. Real carriers in such a crystal may hop as small polarons, which are left out.", "The remaining notes are on the crystal's structure and ground state.", "In our tests on five chlorides and bromides, the gap in r²SCAN with a U was up to 1.5 eV too narrow. We have tested no fluoride, whose gap may be several eV too narrow.", "r²SCAN+U can choose the wrong magnetic order, or give one to a crystal that really has none.", "With a U, an order of the d orbitals can distort a crystal far more than it really does."], "caution": "Some of these results are doubtful; see the notes after them.", "structure": {"cell": {"a": 10.818, "b": 6.238, "c": 10.681, "beta": 109.72}, "sites": [["Cs", "4i", 0.1302, 0, 0.3827], ["Cs", "4i", 0.2813, 0, 0.8483], ["Na", "4i", 0.4054, 0, 0.2113], ["Co", "2a", 0, 0, 0], ["Co", "2d", 0, 0.5, 0.5], ["F", "4i", 0.1863, 0, 0.1095], ["F", "4i", 0.3947, 0, 0.6165], ["F", "8j", 0.0364, 0.2225, 0.8931], ["F", "8j", 0.1067, 0.2843, 0.6133]], "relaxed_in": "r²SCAN+U (U = 2.3 eV on Co)", "starting_structure": "a calculated one from the Materials Project"}, "values": {"electron_mass_mₑ": null, "hole_mass_mₑ": null}, "ground_state": {"method": "r²SCAN+U", "program": "dft", "energy_above_hull_meV_per_atom": 0, "magnetic_order": "antiferromagnetic", "kind_of_order_is_decided_in_this_method": false}, "notes_on_the_results": {"notes": ["Carrier masses, by BoltzTraP2 on the DFT code's bands in r²SCAN+U without spin–orbit coupling, whose gap is 2.46 eV. They are averaged over the carriers in all of a band edge's valleys at 300 K, with one relaxation time. The figures in these notes are only a guide, and aren't given as values.", "Electrons: 100 mₑ along b, 11000 at 14° from c and 27000 at 14° from the normal to the bc plane, with a harmonic mean of 300. Their density-of-states mass, with all bands and valleys, is 18.7 mₑ. At the edge's own wavevector, the next band of its spin lies 0.09 eV higher. Among the states within 0.1 eV of the edge, that vertical distance falls to about 0.08 eV.", "Holes: 130 mₑ at 35° from c, 150 along b and 1100 at 35° from the normal to the bc plane, with a harmonic mean of 200. Their density-of-states mass, with all bands and valleys, is 25.6 mₑ. At the edge's own wavevector, the next band of its spin lies 0.02 eV lower. Among the states within 0.1 eV of the edge, that vertical distance falls to zero.", "The magnetic cell is twice as large as the crystal's primitive cell. That folds the bands, so the next band can be the same one, brought from another wavevector.", "These masses aren't settled, since they fail our usual checks: the holes' interpolated slopes are too far from the calculated ones.", "The remaining notes are on the crystal's structure and ground state.", "The crystal's structure is within 0.1 Å of space group R-3m.", "The crystal's relaxation began in space group R-3m with 20 atoms in the primitive cell, and didn't keep that symmetry.", "The magnetic order is undecided, since the lowest states are too close to rank with confidence."]}, "run_times": {"this_property": ["r²SCAN+U single point with band energies, 7 runs (40 atoms, 54 k-points, spin-polarised): from 2.2 min (bands at 28 k-points) to 7.1 min (bands at 160 k-points) on 16 vCPUs, summing to 32 min.", "BoltzTraP2, band interpolation and Boltzmann transport (40 atoms, 20 bands, 28 irreducible k-points): 5 s on 4 vCPUs (AMD EPYC).", "Together these used 8.4 vCPU-hours."]}}